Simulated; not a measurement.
{"formula": "TaVO5", "space_group": "P2_1/c", "property": "point defect", "of": {"defect": "Ti on Ta's site", "site": ["Ta", "4e", 0.4413, 0.7486, 0.7991]}, "method": {"name": "r²SCAN supercell at one k-point, searched from several starting structures in PBEsol, relaxed in VASP, given its energies by single points in our DFT code, corrected for its size, and set against HSE06's band edges", "program": "VASP 6.6.1 for the supercells' structures, with our DFT code for their energies, our DFT code for the band edges and the permittivity, our DFT code for the search for higher spins, and pydefect 0.10.1 for the correction", "known_error": "Twenty-four acceptors' levels were 0.26 eV from measured ones on average, and mostly too deep; formation energies were 0.5 eV off for Schottky and Frenkel pairs, nearly all in halides, and a like calculation of neutral oxygen vacancies was 0.8 eV off. All those tests but the oxygen vacancies' had VASP's energies for the supercells, and not our DFT code's. For those energies the cells weren't relaxed again in our DFT code, which would usually change the energies only slightly."}, "notes": ["Where Ti has a partly filled d or f shell, its levels are less sure, since r²SCAN misplaces such a shell.", "The remaining notes are on the crystal's structure and ground state.", "In our tests on thirteen oxides of pentavalent V, the gap in r²SCAN was from 13% narrower than the measured one to 30% wider, and more often wider."], "caution": "Some of these results are doubtful; see the notes after them.", "values": {"host_band_gap_eV": 3.6, "stable_charges": null, "transition_levels": [{"charges": "+3/+2", "above_valence_band_eV": null, "below_conduction_band_eV": null}, {"charges": "+2/+1", "above_valence_band_eV": null, "below_conduction_band_eV": null}, {"charges": "+1/-1", "above_valence_band_eV": null, "below_conduction_band_eV": null}], "formation_energy_with_fermi_level_at_valence_band_top_eV": {"+3": null, "+2": null, "+1": null, "-1": 2.82}, "formation_energy_with_fermi_level_in_mid_gap_eV": 1.02, "growth_for_these_energies": {"favours_the_defect": "most", "chemical_potentials_from_elements_at_0_K_eV": {"Ti": -7.78, "Ta": -8.32}, "in_equilibrium_with": ["O₂ gas at 1000 K and 1 bar", "solid TiO₂ from the Materials Project", "solid TiV₂O₇ from the Materials Project"]}, "unpaired_electrons": {"+3": null, "+2": null, "+1": 0, "-1": 0}}, "structure": {"cell": {"a": 13.778, "b": 5.53, "c": 13.901, "beta": 120.34}, "sites": [["Ta", "4e", 0.0587, 0.2472, 0.3578], ["Ta", "4e", 0.4413, 0.7486, 0.7991], ["V", "4e", 0.1544, 0.7406, 0.562], ["V", "4e", 0.3457, 0.2424, 0.9076], ["O", "4e", 0.0054, 0.5197, 0.2604], ["O", "4e", 0.0768, 0.7452, 0.1268], ["O", "4e", 0.1194, 0.5251, 0.9724], ["O", "4e", 0.128, 0.0237, 0.9925], ["O", "4e", 0.2045, 0.248, 0.3654], ["O", "4e", 0.2953, 0.7425, 0.1611], ["O", "4e", 0.3749, 0.522, 0.3669], ["O", "4e", 0.378, 0.0234, 0.3509], ["O", "4e", 0.423, 0.2371, 0.5499], ["O", "4e", 0.4971, 0.0192, 0.757]], "relaxed_in": "r²SCAN", "starting_structure": "a calculated one from the Materials Project"}, "ground_state": {"method": "r²SCAN", "program": "our DFT code", "energy_above_hull_meV_per_atom": 0, "magnetic_order": "none"}, "notes_on_the_results": {"notes": ["Charges from +3 to −1 were calculated, in a supercell of 112 atoms whose images lie 11.1 Å apart. There, at one mean-value k-point, away from Γ, VASP relaxed 17 defect structures with PBEsol, and then, with r²SCAN, the best at each charge that the defect held. A relaxation stops, often at its first step in the second functional, once it is predicted to gain under 4 meV more in the first or 8 meV in the second, and that gain is counted. One that runs out of steps may have up to 50 meV left. The size correction (after Kumagai and Oba) uses a static permittivity of 25 to 44 by axis. Of two sites it is on the one that is lowest at a charge of −1, by 0.00 eV in PBEsol. Its other charges were started only there, and on another site its levels may differ.", "Aligned by the mean electrostatic potential, HSE06's valence-band top lies 0.67 eV below r²SCAN's, and its conduction-band bottom 0.35 eV above r²SCAN's, whose gap is 2.58 eV with the supercell's settings. These values leave out spin–orbit coupling, which hardly changes the ground state's gap. Unless it is said below, a deep level stays put while those edges move, so its depth changes by that edge's shift.", "The formation energies and levels are from single points in our DFT code with r²SCAN, at the same k-point, on the structures that VASP relaxed: the perfect cell's and the defect's at charges of +3, +2, +1, 0 and −1, and also as the trapped hole distorts it. The elements' energies are our DFT code's too, as the chemical potentials are. The structures, the spins, the orbitals that decide which states count and the relaxation that follows a capture are VASP's. So are r²SCAN's own gap and band edges above, and the energy by which the perfect crystal traps a carrier, which therefore compares only roughly with the energies here.", "At a charge of −1, it has 6 O at 1.86 to 2.04 Å, where Ta had 6 O at 1.90 to 2.05 Å. At a charge of +2, with one unpaired electron and 90% of the atoms' spin on two O, it has 6 O at 1.82 to 2.17 Å, where Ta had 6 O at 1.90 to 2.05 Å, and lies 0.5 Å off the site, and one O atom has moved 1.2 Å off its site, and two O have formed a bond of 1.34 Å. At a charge of +3, it has 6 O at 1.81 to 2.20 Å, where Ta had 6 O at 1.90 to 2.05 Å, and lies 0.6 Å off the site, and one O atom has moved 1.2 Å off its site, and two O have formed a bond of 1.30 Å.", "Where a closed shell's last filled and first empty orbitals lay close in energy and were at least partly localised, our DFT code relaxed it in r²SCAN both without spin and as a triplet. For the charge of +3, where they lay 0.05 eV apart, the triplet puts a hole into the valence band, and so isn't counted as a state of the defect; its total energy is 0.39 eV lower than the closed shell's. With the true, wider gap the defect might hold such a triplet, so the spin at +3 is unsure in r²SCAN. No state with opposed spins and no net moment was sought.", "For the charge of +3 the higher spin is passed over only for how its spread carriers are counted. With the true, wider gap the defect might hold them otherwise than in r²SCAN, and that spin might then be the lower. So the energy at a charge of +3 turns on that, and isn't settled. That leaves the list of stable charges and the level (+3/+2) unsettled.", "The following capture's numbers are only for information, and aren't settled, since the energy of one of its two charges isn't. At a charge of 0 the defect can capture an electron from the conduction-band bottom, which frees 2.77 eV. The atoms then move, by 2.3 amu^½ Å in mass-weighted distance, and give 0.50 eV to phonons, so the emission peaks at 2.27 eV. Of that relaxation, 0.28 eV is the correction for the cell's size, mostly for the ions' polarisation beyond it. The motion and its forces are only those within the cell. By the forces that set off that motion, the phonons' mean energy is 82 meV. That makes the band 0.48 eV wide at half its height in the cold, and 0.50 eV at 300 K. The classical barrier to capture and the Huang–Rhys factor are too sensitive to the small forces that were left on the initial structure to be given. Any error in HSE06's gap passes into these energies. This capture is at the level (0/−1), 0.84 eV above the valence-band top and 2.77 eV below the conduction-band bottom. That isn't among the levels above, since the state at a charge of 0 seems to miss being stable by 0.36 eV (which isn't settled) where it comes nearest. In that state, with one unpaired electron and 51% of the atoms' spin on four O, it has 6 O at 1.88 to 2.02 Å, where Ta had 6 O at 1.90 to 2.05 Å. Stiff modes rule the phonons' mean energy, so a Huang–Rhys factor made from it would be a lower bound. This isn't the light of a transition within Ti's own d or f shells, which wasn't calculated. The electron is taken from its band's edge, though by this method it first traps itself in this crystal, by 0.20 eV, which would lower the zero-phonon line by as much. In our tests in GaN, this method's emission peaks were 0.15 to 0.9 eV too low.", "This method gives each carrier all of its band edge's move from r²SCAN to HSE06, or none of it, though a carrier may really take a part. Carriers that several atoms near the defect share are given none, which may leave the calculated state too low at a charge of +3 and 0. So the energy at a charge of +3 or 0 turns on that, and isn't settled. That leaves the same results unsettled.", "The closed shell at a charge of +1 came out unstable beside a stable open one, from whose structure it wasn't started. So a lower form or spin of it may have been missed, and its energy and levels aren't settled.", "O₂ is taken as no richer than at 1000 K and 1 bar, and all else is at 0 K. With the Fermi level near enough to the valence-band top, or less than 0.78 eV below the conduction-band bottom, its energy is below zero, so it would form until it had pushed the Fermi level back.", "By this method, the last hole at a charge of +3 is bound hardly more deeply, if at all, than one that traps itself in the perfect crystal, which gains 0.56 eV with its self-interaction avoided. So it may belong or pass to the host, and that charge may not be stable. Its structure at a charge of +1 isn't described here, and may differ by bonds that are broken or made. This Ti has no valence electron left to give once the defect's charge is −1, so at +3 the further holes are on the host's atoms. Only the nearest neighbours are listed, so longer bonds may be left out. In such a compound of Ta and V, HSE06's gap may be too wide as well as too narrow, and the levels' depths err with it. The edges' error also passes into the formation energies of charged states, and of those with a shallow or localised carrier.", "With two or more holes, this defect may have a lower structure than the search found, since two O atoms can then bond, and not every pair was tried. So the values that this is likeliest to change aren't given, and the others are for the structures that were found."]}, "run_times": {"this_property": ["Our DFT code, HSE06 single point (56 atoms, 8 k-points): 3.6 min on 32 vCPUs (AMD EPYC).", "Our DFT code, r²SCAN single point with band energies (56 atoms, 30 k-points, bands at 4 k-points): 22 s on 16 vCPUs (AMD EPYC).", "Our DFT code, r²SCAN single point with band energies (56 atoms, 30 k-points, bands at 12 k-points): 3.0 min on 4 vCPUs (Intel Xeon).", "Our DFT code, r²SCAN DFPT Γ-point phonons, permittivity and Born charges with their ground state (56 atoms, 16 k-points, further k-points of its own for the field's response): 8.1 min on 16 vCPUs (AMD EPYC).", "pydefect, finite-size charge corrections, 29 runs: 2 to 6 s each on 4 vCPUs, summing to 76 s.", "Our DFT code, r²SCAN relaxation of a supercell's atoms, to compare its spins (112 atoms, 1 k-point, 4 steps): 9.8 min on 4 vCPUs (Intel Xeon).", "Our DFT code, r²SCAN relaxation of a supercell's atoms, to compare its spins (112 atoms, 1 k-point, spin-polarised, 4 steps): 4.2 min on 16 vCPUs (Intel Xeon).", "Our DFT code, r²SCAN single point, 7 runs (112 atoms, 1 k-point): from 56 s to 3.7 min (charged cell) on 4 vCPUs (Intel Xeon), summing to 15 min.", "Its runs, timed or not, include those on the perfect crystal, and any on an element, but not those behind its hull of competing phases."]}}